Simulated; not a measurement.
{"formula": "PaZrSe4", "space_group": "C2/m", "property": "relaxed structure and formation energy", "method": {"name": "r²SCAN+rVV10", "program": "dft", "known_error": "On compounds of Pa to Cm in our tests, with or without rVV10, it missed over 50 measured formation enthalpies by 0.07 to 0.08 eV per atom and 147 volumes by 2.2% on average. Its competing phases and elements may have used any of our builds. Put on one zero, their energies agreed within 0.13 meV per atom in nine of ten, but about one magnetic run in fifty ended in another state."}, "notes": ["A learned potential took the relaxation's first steps, and DFT finished it. No distortion of lower symmetry was looked for, except any that an order of spins or orbitals brings, so the crystal may be unstable against one.", "The values with spin–orbit coupling rest on a further run, with no atom moved and the spins started along c. All the others leave it out. With Pa to Cm we haven't tested the coupling's effect on the formation energy against measurement, and it can differ much between functionals and between programs.", "The hull is built from a list of measured and predicted phases of these elements, in the same method. Most of those were relaxed by a learned potential and then loosely by DFT, which in a few left the potential's cell as it was.", "In our tests the cohesive energies of 22 transition metals missed by 0.4 eV per atom on average, and a compound carries its elements' errors in proportion.", "In our tests the cohesive energies of Th to Cm missed by up to 1 eV per atom.", "The states at the Fermi level are averaged over about 0.1 eV.", "A label such as Se1 counts that element's sites, in the structure's order.", "Our list of phases has no other structure of this formula, so none was compared.", "Few compounds of Pa have been made, so a missing competing phase is likelier than usual.", "A partly filled 5f shell has several states in r²SCAN, and a calculation can end in one that is up to 0.1 eV per atom above the lowest, with another gap and another ranking of the magnetic orders.", "The moments on protactinium are the spins alone, without the orbital moment, which opposes the spin and is usually as large or larger. The real moments on protactinium, and their order, may be quite different, or they may vanish.", "Protactinium has no stable isotope, so this crystal is radioactive.", "r²SCAN puts the filled 5f levels of protactinium too high and the empty ones too low, which can close a gap, and then makes its magnetic order unreliable.", "r²SCAN+rVV10 can give a metal moments that are too large, or that the real one lacks, and can choose the wrong order."], "caution": "Some of these results are doubtful; see the notes after them.", "values": {"formation_energy_eV_per_atom": -1.528, "energy_above_hull_meV_per_atom": 75, "cohesive_energy_eV_per_atom": 5.47, "band_gap_eV": 0.0, "states_at_fermi_level_per_eV_per_atom": 0.49, "unenhanced_sommerfeld_coefficient_mJ_per_K2_per_mol_of_atoms": 1.16, "density_g_per_cm3": 6.24, "volume_Å3_per_atom": 28.28, "magnetic_order": "ferromagnetic", "kind_of_order_is_decided_in_this_method": false, "net_moment_μB_per_formula_unit": 0.96, "formation_energy_with_spin_orbit_eV_per_atom": -1.535, "band_gap_with_spin_orbit_eV": 0.0, "states_at_fermi_level_with_spin_orbit_per_eV_per_atom": 0.58, "dimensions_of_bonding": 2, "is_polar": false, "nearest_neighbours_Å": {"Zr–Se": 2.69, "Pa–Se": 2.82}, "neighbours": {"Pa": "6 Se (2 at 2.82 and 4 at 2.83 Å) [PaSe₆ octahedron, angles 85 to 95°]", "Zr": "6 Se (2 at 2.69 and 4 at 2.72 Å) [ZrSe₆ octahedron]", "Se1": "2 Zr at 2.72 Å and 1 Pa at 2.82 Å", "Se2": "1 Zr at 2.69 Å and 2 Pa at 2.83 Å"}, "shortest_distances_of_other_pairs_Å": {"Pa–Pa": 3.93, "Zr–Zr": 3.93, "Pa–Zr": 3.99}, "lowest_mixture_of_other_formulas": [{"formula": "PaSe2", "space_group": "Pnma", "share_of_atoms": 0.5, "formation_energy_eV_per_atom": -1.637, "structure_is_by_analogy": true}, {"formula": "ZrSe2", "space_group": "P-3m1", "share_of_atoms": 0.5, "formation_energy_eV_per_atom": -1.57, "structure_is_from": "the Materials Project"}], "energy_above_that_mixture_meV_per_atom": 75}, "structure": {"cell": {"a": 12.699, "b": 3.928, "c": 6.94, "beta": 101.38}, "sites": [["Pa", "2a", 0, 0, 0], ["Zr", "2d", 0, 0.5, 0.5], ["Se", "4i", 0.1228, 0, 0.3859], ["Se", "4i", 0.3731, 0, 0.1408]], "relaxed_in": "r²SCAN+rVV10", "before_relaxation": {"source": "a calculated one from the Alexandria database", "space_group": "C2/m", "cell": {"a": 13.814, "b": 3.991, "c": 6.86, "beta": 98.56}, "sites": [["Pa", "2a", 0, 0, 0], ["Zr", "2d", 0, 0.5, 0.5], ["Se", "4i", 0.1135, 0, 0.376], ["Se", "4i", 0.3832, 0, 0.1424]]}}, "notes_on_the_results": {"notes": ["Through its 6 Se, Pa shares edges with 2 Pa and 4 Zr. Through its 6 Se, Zr shares edges with 4 Pa and 2 Zr.", "The strongest bonds, judged by their lengths, form layers, and the shortest contact between those is Se–Se at 3.84 Å.", "The formation energy is relative to tetragonal Pa, ω-Zr (lower in r²SCAN+rVV10 than its usual form) and trigonal Se.", "The magnetic order is undecided, since the lowest states are too close to rank with confidence."]}, "run_times": {"relaxation_and_ground_state": ["The learned potential PET-MAD, first guess at the structure, which DFT may not use (6 atoms): 12 s on 4 vCPUs (Intel Xeon).", "r²SCAN+rVV10 single point, 2 runs (6 atoms): 6 s (200 k-points, light settings) and 16 s (60 k-points, spin-polarised) on 4 vCPUs.", "r²SCAN+rVV10 single point, 17 runs (spin-polarised): from 9 s (12 atoms, 36 k-points) to 2.3 min (24 atoms, 60 k-points, light settings) on 16 vCPUs (Intel Xeon), summing to 8.1 min.", "r²SCAN+rVV10 relaxation, 5 runs (spin-polarised): from 43 s (6 atoms, 240 k-points, 7 steps) to 2.1 min (12 atoms, 120 k-points, 8 steps) on 16 vCPUs, summing to 6.5 min.", "r²SCAN+rVV10 single point with band energies, 2 runs (6 atoms, 588 k-points, spin-polarised): 22 s (bands at 348 k-points) and 27 s (bands at 36 k-points) on 16 vCPUs.", "r²SCAN+rVV10 single point with density of states (6 atoms, 128 k-points, 1,024-point k-mesh for the density of states, spin-polarised): 21 s on 16 vCPUs (Intel Xeon).", "r²SCAN+rVV10+SOC single point with density of states (6 atoms, 128 k-points, 1,024-point k-mesh for the density of states): 85 s on 16 vCPUs (AMD EPYC).", "Together these used 4.6 vCPU-hours."]}}